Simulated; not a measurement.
{"formula": "NaP2", "space_group": "C2/m", "property": "lattice thermal conductivity", "of": {"temperature_K": 300}, "method": {"name": "the phonons' Boltzmann equation with three-phonon, four-phonon and isotope scattering, and wave-like tunnelling between branches, on forces from r²SCAN", "program": "The DFT code, phono3py 4.13 and FourPhonon 1.3, with our own scripts for the force constants", "known_error": "In our test of r²SCAN near 300 K on 44 crystals that are bonded in three dimensions, it lay typically 13% above single crystals' measured values and 50% above polycrystals', and one in ten was off by a factor of 2."}, "notes": ["The conductivity is a mean over directions, for the perfect lattice as it is at 0 K, whether or not that survives to this temperature.", "The force constants were fitted to the forces in 244 randomly displaced supercells, with Born charges found by perturbation theory with r²SCAN.", "The strongest bonds set the cubic forces' share, which says little of a loosely held atom.", "The carriers' medians are weighted by the heat that each mode carries, and that of the free path needn't be the product of the other two. These medians follow whichever modes still carry the heat, so more scattering can raise them.", "The carriers' speed along a direction is only its part that way, and the figures that name no direction are of the mean.", "Branches are counted from the lowest at each wavevector.", "The phonons' mesh has 2,090 wavevectors, and a listed mode's share of the heat is that of all its equivalent wavevectors together. The modes nearest Γ also stand for the longer waves that the mesh misses, so their shares, and those of the lowest frequencies, depend on the mesh. The four-phonon rates are sampled at random, so the lifetime and share of a mode that is scattered mostly that way can be far off.", "Tunnelling between branches is in the conductivity, and is left out of the shares of the heat and of the medians.", "An element's sites are numbered in the order in which the structure lists them.", "Wavevectors q are in the reciprocal axes of the conventional cell."], "structure": {"cell": {"a": 12.906, "b": 3.334, "c": 6.016, "beta": 99.01}, "sites": [["Na", "4i", 0.1658, 0, 0.2309], ["P", "4i", 0.135, 0, 0.734], ["P", "4i", 0.4781, 0, 0.3132]], "relaxed_in": "r²SCAN", "starting_structure": "a calculated one from the Open Quantum Materials Database"}, "values": {"conductivity_W_per_m_K": 3.2, "conductivity_by_axis_W_per_m_K": {"a": 1.4, "b": 6.6, "c": 1.6}, "principal_conductivities_W_per_m_K": [1.3, 1.8, 6.6], "isotopically_pure_conductivity_W_per_m_K": 3.2, "conductivity_in_100_nm_grains_W_per_m_K": 2.7, "conductivity_by_axis_within_one_100_nm_grain_W_per_m_K": {"a": 1.1, "b": 5.8, "c": 1.3}, "frequency_below_which_heat_is_carried_in_100_nm_grains_cm-1": {"50%": 100, "90%": 459}, "percent_of_heat_by_the_lowest_three_branches_in_100_nm_grains": 45, "lattice_thermal_diffusivity_mm2_per_s": 1.9, "isochoric_heat_capacity_MJ_per_m3_K": 1.72, "heat_carriers": {"median_free_path_nm": 7.5, "median_speed_km_per_s": 2.6, "median_lifetime_ps": 2.6, "percent_of_heat_capacity_that_carries_half_the_heat": 4.4}, "heat_carriers_along_the_best_direction": {"median_speed_km_per_s": 2.6, "median_lifetime_ps": 2.5, "percent_of_heat_capacity_that_carries_half_the_heat": 3.8}, "heat_carriers_along_the_worst_direction": {"median_speed_km_per_s": 1.6, "median_lifetime_ps": 4.0, "percent_of_heat_capacity_that_carries_half_the_heat": 0.75}, "frequency_below_which_heat_is_carried_cm-1": {"50%": 87, "90%": 453}, "percent_of_heat_by_frequency_cm-1": {"0 to 50": 27, "50 to 100": 30, "100 to 150": 20, "150 to 200": 6, "200 to 250": 4, "250 to 300": 1, "300 to 350": 0, "350 to 400": 0, "400 to 450": 2, "450 to 500": 11}, "percent_of_heat_by_branch": {"1": 18, "2": 18, "3": 15, "4": 10, "5": 5, "6": 6, "7 to 18": 28}, "modes_that_carry_the_most_heat": [{"branch": 3, "at": "q = (0, 1/19, 1/11)", "equivalent_wavevectors": 4, "frequency_cm-1": 44, "speed_km_per_s": 7.4, "lifetime_ps": 12, "percent_of_heat": 2.1}, {"branch": 1, "at": "q = (1/5, 0, 0)", "equivalent_wavevectors": 2, "frequency_cm-1": 14, "speed_km_per_s": 2.8, "lifetime_ps": 97, "percent_of_heat": 1.5}, {"branch": 1, "at": "q = (0, 0, 1/11)", "equivalent_wavevectors": 2, "frequency_cm-1": 10, "speed_km_per_s": 2.1, "lifetime_ps": 180, "percent_of_heat": 1.5}, {"branch": 4, "at": "q = (0, 2/19, 1/11)", "equivalent_wavevectors": 4, "frequency_cm-1": 81, "speed_km_per_s": 6.3, "lifetime_ps": 10, "percent_of_heat": 1.0}, {"branch": 3, "at": "q = (0, 1/19, 0)", "equivalent_wavevectors": 2, "frequency_cm-1": 42, "speed_km_per_s": 7.8, "lifetime_ps": 7.8, "percent_of_heat": 0.9}, {"branch": 1, "at": "q = (1/5, 1/19, 0)", "equivalent_wavevectors": 4, "frequency_cm-1": 18, "speed_km_per_s": 2.5, "lifetime_ps": 44, "percent_of_heat": 0.9}, {"branch": 1, "at": "q = (0, 1/19, 0)", "equivalent_wavevectors": 2, "frequency_cm-1": 12, "speed_km_per_s": 2.4, "lifetime_ps": 73, "percent_of_heat": 0.9}, {"branch": 4, "at": "q = (0, 2/19, 0)", "equivalent_wavevectors": 2, "frequency_cm-1": 80, "speed_km_per_s": 6.5, "lifetime_ps": 13, "percent_of_heat": 0.7}], "heat_capacity_weighted_anharmonic_linewidth_percent_of_frequency": 3.0, "cubic_forces_at_classical_thermal_displacements_percent_of_harmonic": 17, "four_phonon_percent_of_heat_carrying_phonons_scattering": 28, "tunnelling_percent_of_conductivity": 6}, "ground_state": {"method": "r²SCAN", "program": "dft", "energy_above_hull_meV_per_atom": 15, "magnetic_order": "none"}, "notes_on_the_results": {"notes": ["The direction of the lowest principal value lies 29° from a.", "The conductivity would be 77% higher without four-phonon scattering, and 4% lower in the relaxation-time approximation. The rise without four-phonon scattering is more than those collisions' share suggests, partly since it rests on modes with little other scattering, which are sampled coarsely.", "Our own correction for the longest sound waves, which phono3py's mesh samples poorly, gives 6% of the conductivity.", "The grains' walls are taken to scatter every phonon. The conductivity in grains includes 0.20 W/(m K) of tunnelling, which was calculated again with the walls' scattering added to the modes' widths. The values by axis within one grain include tunnelling.", "Tunnelling isn't calculated again for the mean values without four-phonon scattering and with one isotope of each element, but is held at 0.19 W/(m K).", "By the fitted force constants, the lowest optical mode at Γ is 67 cm⁻¹, with 67% of its kinetic energy on P (54% on P1 and 12% on P2) and 33% on Na; and the lowest mode of the waves that double the cell, at q = (0, 0, 1/2), is 34 cm⁻¹, moving the atoms mostly along b, with 64% of its kinetic energy on P (32% on P2 and 32% on P1) and 36% on Na. Under 40 cm⁻¹ the fit can be off by tens of cm⁻¹, and can hide a weak instability. A mode can be low because its atoms are heavy, so these shares needn't show which atom is held most loosely.", "A separate calculation of its harmonic spectrum, by frozen waves, found no imaginary mode at its own wavevectors.", "The remaining notes are on the crystal's structure and ground state.", "At its size, the gap in r²SCAN is typically 20 to 40% too narrow, by our tests, and can be under half the real one."]}, "run_times": {"this_property": ["Drawing of randomly displaced supercells: 2 s on 4 vCPUs (AMD EPYC).", "r²SCAN single point, 235 runs: from 3 s (18 atoms, 15 k-points) to 25 s (30 atoms, 12 k-points) on 4 vCPUs, summing to 36 min.", "r²SCAN single point, 11 runs: from 3 s (18 atoms, 48 k-points) to 11 s (30 atoms, 3×3×3 k-mesh) on 16 vCPUs, summing to 59 s.", "r²SCAN single point, 2 runs (18 atoms): 2 s (18 k-points) and 2 s (20 k-points) on one H100 GPU.", "r²SCAN DFPT permittivity and Born charges with their ground state (6 atoms, 128 k-points, 432-point k-mesh for the density and further k-points of its own for the field's response): 38 s on 16 vCPUs (Intel Xeon).", "phono3py and FourPhonon, phonon Boltzmann transport with three-phonon scattering and randomly sampled four-phonon processes, after a fit of force constants to given forces (6 atoms, 2,090 three-phonon q-points): 5.0 min on 16 vCPUs (Intel Xeon).", "Together these used 4.2 vCPU-hours and 5 s of an H100."]}}